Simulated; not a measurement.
{"formula": "YMg11Cu", "space_group": "C2/m", "property": "electric field gradients and quadrupole couplings", "method": {"name": "r²SCAN", "program": "dft", "known_error": "In our tests on 74 crystals, 83 quadrupole couplings of various elements lay typically 10% from the measured ones, and within 25% four times in five, though small ones can be far off."}, "notes": ["The gradients are for atoms at rest. Vzz is the tensor's principal value of largest size. A coupling is the size of eQVzz/h, for the isotope's tabulated quadrupole moment Q (Stone, IAEA, INDC(NDS)-0833, 2021). A site's number counts its element's sites in the structure's order."], "caution": "Some of these results are doubtful; see the notes after them.", "values": {"sites": {"Y": {"Vzz_1e21_V_per_m2": -0.78, "asymmetry": 0.76}, "Mg1": {"Vzz_1e21_V_per_m2": -0.67, "asymmetry": 0.69, "isotope": "25Mg", "quadrupole_coupling_size_MHz": 3.24, "highest_NQR_line_MHz": 0.9}, "Mg2": {"Vzz_1e21_V_per_m2": 0.67, "asymmetry": 0.63, "isotope": "25Mg", "quadrupole_coupling_size_MHz": 3.21, "highest_NQR_line_MHz": 0.904}, "Mg3": {"Vzz_1e21_V_per_m2": 0.72, "asymmetry": 0.64, "isotope": "25Mg", "quadrupole_coupling_size_MHz": 3.47, "highest_NQR_line_MHz": 0.974}, "Mg4": {"Vzz_1e21_V_per_m2": 0.4, "asymmetry": 0.11, "isotope": "25Mg", "quadrupole_coupling_size_MHz": 1.94, "highest_NQR_line_MHz": 0.58}, "Cu": {"Vzz_1e21_V_per_m2": -1.0, "asymmetry": 0.2, "Vzz_axis": "at 52° to its shortest bond (to Mg)", "isotope": "63Cu", "quadrupole_coupling_size_MHz": 5.34, "highest_NQR_line_MHz": 2.69}}}, "structure": {"cell": {"a": 5.689, "b": 14.298, "c": 7.573, "beta": 110.75}, "sites": [["Y", "2a", 0, 0, 0], ["Mg", "2c", 0, 0, 0.5], ["Mg", "4e", 0.25, 0.25, 0], ["Mg", "8j", 0.0961, 0.3976, 0.2185], ["Mg", "8j", 0.1845, 0.1701, 0.3579], ["Cu", "2d", 0, 0.5, 0.5]], "relaxed_in": "r²SCAN", "starting_structure": "a calculated one from the Alexandria database"}, "ground_state": {"method": "r²SCAN", "program": "dft", "energy_above_hull_meV_per_atom": 22, "magnetic_order": "none"}, "notes_on_the_results": {"notes": ["At Cu, a coarser mesh of k-points changes the gradient by 12%.", "By Löwdin's projections, Cu's d orbitals hold 9.85 electrons, and dxy + dx²−y² − (dxz + dyz)/2 − dz² is 0.00, with z along the axis of Vzz. These counts move charge from anions to cations, so they compare only between sites with like neighbours, and to about 0.03 electron. A positive imbalance makes Vzz more positive, but uneven p orbitals, which aren't counted, often outweigh it.", "At Y, Mg1, Mg2, Mg3 and Mg4, a coarser mesh of k-points may change the gradient by up to a quarter, or by 0.04 × 10²¹ V/m² where it is small."]}, "run_times": {"this_property": ["r²SCAN single point with electric field gradients, 2 runs (13 atoms): 17 s (375 k-points) and 22 s (756 k-points) on 16 vCPUs (AMD EPYC).", "r²SCAN single point (13 atoms, 375 k-points): 22 s on 16 vCPUs (AMD EPYC).", "Together these used 16 vCPU-minutes."]}}